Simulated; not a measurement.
{"property": "hyperfine couplings of a paramagnetic defect, as ESR and ENDOR would see them", "host": "monoclinic ZrO₂", "formula": "ZrO2", "defect": "C on a site of O next to La on a site of Zr", "symbol": "C_O–La_Zr", "charge": 0, "spin_S": "1/2", "lies_on": "site 1 of O's 2 kinds (4 Zr at a mean 2.21 Å in the crystal)", "method": "Every coupling is calculated by DFT, and not measured, in the plane-wave PAW program VASP 6.6.1 (a patched build), with the tensors as in Szász, Hornos, Marsman and Gali (Phys. Rev. B 88, 075202). Each is under its method's name: the screened hybrid HSE06; DD-PBE0, an unscreened hybrid with a share of 1/ε∞ = 0.206 of exact exchange (with ε∞ from r²SCAN in our DFT code); the meta-GGA r²SCAN; or the GGA PBEsol. With less exact exchange a trapped carrier tends to spread further. The cell has 144 sites, on r²SCAN's lattice from our DFT code, with the Γ point alone, a cutoff of 400 eV and the PAW files C, La_GW, O and Zr_sv_GW. The starting structure and the spin came from an earlier search over sites, shapes and spins, in r²SCAN and HSE06 in our DFT code. HSE06 relaxed it at that spin, aiming at forces under 0.05 eV/Å. Each method was then made self-consistent at that one structure and spin, from HSE06's orbitals. The contact term includes VASP's perturbative term for the core's polarisation at C and O, which VASP finds with a GGA's potential in every method. It leaves out the frozen core's polarisation at La and Zr. No quadrupole coupling is given for La, as the field gradient there depends too much on the PAW file or on spin–orbit coupling. The calculation is scalar-relativistic, with no spin–orbit coupling, and so has no g shift and no orbital term. It has no vibrations either. Nuclear spins, moments and abundances are from EasySpin's table, after Stone (IAEA INDC(NDS)-0658 and 0650).", "lab_check": "For nuclei other than transition-metal guests' own, the method passed its check against 73 measured couplings of 45 centres: HSE06's median error in a coupling's size was 7%, with 65 within 30%. DD-PBE0's was 7%, r²SCAN's 10% and PBEsol's 19%. HSE06's median error in 16 measured quadrupole couplings' sizes was 8%, and 58 of 71 centres had the point group of their source's model. Signs weren't checked, and many of the measured values were read from abstracts or from others' tables. Another 8 measured centres have no finished calculation.", "known_error": "In tests in HSE06 on a few centres, the largest coupling of the atom with the most spin changed by up to 7% in a cell twice as large (5 centres, in SiC, AlN, Si₃N₄ and HfO₂), by up to 3% with a higher cutoff and finer grids (9 centres), and by under 1% when relaxed further (10). In the first two of those tests, weaker couplings changed by up to 11% and 6%. All of those were at the Γ point. For five more centres in smaller cells of InGaZnO₄, In₂O₃ and ZnO, three of them at a mean-value point, the higher cutoff and finer grids changed none by over 4%. In narrower gaps the spin reaches further, and the errors are larger: for Se⁺ in Si, in PBEsol, 512 sites on a mesh changed the nearest Si's coupling by about 20%, and a weaker one by over a factor of two. Each PAW file was tested on a few small radicals or free ions, against all-electron X2C in PySCF in the same functional, with the coupling's operator by our own code. Each isotope below has VASP's error in a for the worst test with s-like spin, and for the worst with pure p or d spin, whose a comes from polarisation alone, where there was such a test. Those errors are percentages of the all-electron HSE06 value, and a positive one lies on the side away from zero. With p or d spin, much of r²SCAN's and PBEsol's difference from HSE06 in a is this error in the core's treatment, so b and the atoms' spins compare the functionals more fairly. The field gradients weren't tested in that way. Quadrupole couplings of B, Zn, Ga, Ge and In may be somewhat off. Searching 61 defects again, with three times the random moves, found a lower state at 7 of their 183 stable charges (4%).", "definitions": "Couplings are for H = S·A·I, with the state's whole spin S, and include the sign of the isotope's magnetic moment. The isotropic part a is the contact term. The axial part b is half of the dipolar principal value of largest size, so an axial tensor has a + 2b along its axis and a − b across it. At g = 2, 28.0 MHz splits a line by 1 mT. Vzz is the electric field gradient's principal value of largest size, and η is |Vxx − Vyy|/|Vzz|. In the methods other than HSE06, b and Vzz are from the principal values whose axes lie nearest to HSE06's. An atom's spin is the net spin, in electrons, of all the space that is nearer to it than to any other atom, so a vacancy's is shared among its neighbours. The parts by angular momentum are those within its PAW sphere, which misses much of a diffuse orbital and can take in some of a neighbour's. Places are in Å from the defect's middle. They and the axes are in the Cartesian frame of the primitive cell below. A small v is a vacancy.", "notes": ["A small a of Zr is rough, and wasn't used in finding the point group. The couplings were calculated with VASP's fine grid doubled. "], "structure_in_HSE06": {"in_words": "One C lies 0.85 Å from a 4-fold site of O, with 1 O at 1.39 Å, 3 Zr at 2.15 to 2.54 Å and 1 La at 2.57 Å. One La lies on a 7-fold site of Zr, with 6 O at 2.25 to 2.46 Å and 1 C at 2.57 Å. Those two atoms are 2.57 Å apart.", "atoms_as_element_x_y_z_spin": ["C -0.71 -0.74 -0.78 0.59", "La 0.71 0.74 0.78 0.03", "O -1.94 -1.04 -1.34 0.19", "Zr -1.66 -1.91 0.75 0.01", "Zr -1.02 0.70 -2.38 0.01", "O 2.61 -0.32 1.34 0.00", "O 1.98 2.54 0.12 0.00", "O -0.93 2.06 1.95 0.00", "O 1.55 1.59 2.90 0.00", "O -0.50 -0.81 2.26 0.00", "O -0.43 2.12 -0.91 0.02", "Zr 1.14 -2.19 -1.74 0.06", "O -0.41 -3.35 -0.69 0.02", "O 0.53 -0.64 -3.20 0.01", "O -2.77 -0.28 1.28 0.01"]}, "spin_on_all_atoms_by_element": {"HSE06": {"C": 0.59, "La": 0.03, "O": 0.3, "Zr": 0.09}, "DD-PBE0": {"C": 0.58, "La": 0.03, "O": 0.31, "Zr": 0.09}, "r²SCAN": {"C": 0.58, "La": 0.03, "O": 0.31, "Zr": 0.09}, "PBEsol": {"C": 0.53, "La": 0.03, "O": 0.34, "Zr": 0.1}}, "isotopes": {"¹³C": {"I": "1/2", "γ/2π_MHz/T": 10.708, "natural_abundance_percent": 1.07, "tests_on_radicals": {"with s-like spin": {"all_electron_a_in_HSE06_MHz": 288, "VASP's_error_percent": {"HSE06": 1, "r²SCAN": 9, "PBEsol": 5}}, "with pure p spin": {"all_electron_a_in_HSE06_MHz": 83.2, "VASP's_error_percent": {"HSE06": 5, "r²SCAN": 40, "PBEsol": 19}}, "VASP's_error_in_b_in_HSE06_percent": 3}}, "¹³⁹La": {"I": "7/2", "γ/2π_MHz/T": 6.061, "Q_barn": 0.2, "natural_abundance_percent": 99.91, "tests_on_radicals": {"with pure d spin": "none", "with s-like spin": {"all_electron_a_in_HSE06_MHz": 2920, "VASP's_error_percent": {"HSE06": -8, "r²SCAN": -11, "PBEsol": -17}}, "VASP's_error_in_b_in_HSE06_percent": -2}}, "¹⁷O": {"I": "5/2", "γ/2π_MHz/T": -5.774, "Q_barn": -0.0256, "natural_abundance_percent": 0.038, "tests_on_radicals": {"with s-like spin": {"all_electron_a_in_HSE06_MHz": -275, "VASP's_error_percent": {"HSE06": 3, "r²SCAN": 15, "PBEsol": 6}}, "with pure p spin": {"all_electron_a_in_HSE06_MHz": -58.8, "VASP's_error_percent": {"HSE06": 5, "r²SCAN": 69, "PBEsol": 19}}, "VASP's_error_in_b_in_HSE06_percent": 2}}, "⁹¹Zr": {"I": "5/2", "γ/2π_MHz/T": -3.975, "Q_barn": -0.176, "natural_abundance_percent": 11.22, "tests_on_radicals": {"with pure d spin": {"all_electron_a_in_HSE06_MHz": 241, "VASP's_error_percent": {"HSE06": 16, "r²SCAN": 58}}, "with s-like spin": {"all_electron_a_in_HSE06_MHz": -255, "VASP's_error_percent": {"HSE06": -12, "r²SCAN": -9, "PBEsol": -10}}, "VASP's_error_in_b_in_HSE06_percent": 0}}}, "about_the_shells": "No symmetry was imposed on the runs. The approximate point group has those of the crystal's operations that keep the nearby atoms within 0.07 Å (0.2 Å in a flexible network, if its bonds match), and the main spins and their couplings within 15%, in HSE06 or on a mesh if one was run. Spins and tensors are averaged over it, since the supercell and its k-point often have less symmetry than the defect. Where they split like nuclei by more than that, the group found is too low. A shell is the nuclei of one element that lie about as far from the defect's middle and whose principal values match within about 5% of the largest, by symmetry or by chance. Its values are their mean, and its place, neighbours and axis are those of one of them. Only the defect's own atoms, those with the most spin and the most strongly coupled are given, and none that lies nearly as close to the defect's image in the next cell. The values are for one frozen structure, whose spin can be gathered on fewer atoms than ESR finds. A real centre that hops or tunnels between like distortions shows their average, and one on another of the host's sites may differ.", "approximate_point_group": "C1", "shells": [{"nucleus": "¹³C", "count": 1, "role": "the defect's own and the one with the most spin in HSE06", "place_Å": "-0.71 -0.74 -0.78", "neighbours": "1 O at 1.39 Å, 3 Zr at 2.15 to 2.54 Å and 1 La at 2.57 Å", "spin_on_each_atom": {"HSE06": 0.586, "DD-PBE0": 0.578, "r²SCAN": 0.58, "PBEsol": 0.525}, "spin_in_its_sphere_in_HSE06": {"s": 0.015, "p": 0.284}, "isotropic_a_MHz": {"HSE06": 36.4, "DD-PBE0": 33.7, "r²SCAN": 84.5, "PBEsol": 27.1}, "core's_part_of_a_in_HSE06_MHz": -61.1, "axial_b_MHz": {"HSE06": 53.7, "DD-PBE0": 53.1, "r²SCAN": 55.8, "PBEsol": 47.2}, "principal_values_in_HSE06_MHz": [144, -19.7, -14.9], "axis_of_b_in_HSE06": "-0.42 0.76 0.50"}, {"nucleus": "¹³⁹La", "count": 1, "role": "the defect's own", "place_Å": "0.71 0.74 0.78", "from_the_nearest_atom_with_the_most_spin_Å": 2.57, "neighbours": "6 O at 2.25 to 2.46 Å and 1 C at 2.57 Å", "spin_on_each_atom": {"HSE06": 0.028, "DD-PBE0": 0.028, "r²SCAN": 0.028, "PBEsol": 0.033}, "spin_in_its_sphere_in_HSE06": {"s": 0.001, "p": 0.006, "d": 0.011, "f": 0.004}, "isotropic_a_MHz": {"HSE06": 5.49, "DD-PBE0": 4.4, "r²SCAN": 6.93, "PBEsol": 0.27}, "axial_b_MHz": {"HSE06": 16.8, "DD-PBE0": 16.9, "r²SCAN": 17.9, "PBEsol": 17.6}, "principal_values_in_HSE06_MHz": [39.1, -13.7, -8.92], "axis_of_b_in_HSE06": "0.95 0.16 0.28"}, {"nucleus": "¹⁷O", "count": 1, "place_Å": "-1.94 -1.04 -1.34", "from_the_nearest_atom_with_the_most_spin_Å": 1.39, "neighbours": "1 C at 1.39 Å and 3 Zr at 2.23 to 2.45 Å", "spin_on_each_atom": {"HSE06": 0.19, "DD-PBE0": 0.191, "r²SCAN": 0.185, "PBEsol": 0.194}, "spin_in_its_sphere_in_HSE06": {"s": 0.004, "p": 0.154}, "isotropic_a_MHz": {"HSE06": -23.2, "DD-PBE0": -20.8, "r²SCAN": -35.2, "PBEsol": -9.66}, "core's_part_of_a_in_HSE06_MHz": 28.2, "axial_b_MHz": {"HSE06": -33.7, "DD-PBE0": -33.6, "r²SCAN": -31.8, "PBEsol": -32.5}, "principal_values_in_HSE06_MHz": [-90.5, 11.4, 9.63], "axis_of_b_in_HSE06": "-0.33 0.76 0.56", "quadrupole_coupling_eQVzz/h_MHz": {"HSE06": -6.76, "DD-PBE0": -6.7, "r²SCAN": -6.79, "PBEsol": -6.17}, "η_in_HSE06": 0.08}, {"nucleus": "⁹¹Zr", "count": 1, "place_Å": "1.14 -2.19 -1.74", "from_the_nearest_atom_with_the_most_spin_Å": 2.54, "neighbours": "6 O at 2.03 to 2.22 Å and 1 C at 2.54 Å", "spin_on_each_atom": {"HSE06": 0.061, "DD-PBE0": 0.061, "r²SCAN": 0.059, "PBEsol": 0.06}, "spin_in_its_sphere_in_HSE06": {"s": 0.01, "p": 0.007, "d": 0.025, "f": 0.001}, "isotropic_a_MHz": {"HSE06": -49.6, "DD-PBE0": -48.0, "r²SCAN": -45.9, "PBEsol": -42.9}, "axial_b_MHz": {"HSE06": -12.0, "DD-PBE0": -12.0, "r²SCAN": -11.9, "PBEsol": -11.4}, "principal_values_in_HSE06_MHz": [-73.7, -38.5, -36.7], "axis_of_b_in_HSE06": "-0.63 0.65 0.42", "quadrupole_coupling_eQVzz/h_MHz": {"HSE06": -33.0, "DD-PBE0": -32.8, "r²SCAN": -33.0, "PBEsol": -31.1}, "η_in_HSE06": 0.78}, {"nucleus": "¹⁷O", "count": 1, "place_Å": "-0.41 -3.35 -0.69", "from_the_nearest_atom_with_the_most_spin_Å": 2.63, "neighbours": "4 Zr at 2.13 to 2.39 Å", "spin_on_each_atom": {"HSE06": 0.024, "DD-PBE0": 0.025, "r²SCAN": 0.025, "PBEsol": 0.028}, "spin_in_its_sphere_in_HSE06": {"s": 0.001, "p": 0.017}, "isotropic_a_MHz": {"HSE06": -10.5, "DD-PBE0": -10.2, "r²SCAN": -11.8, "PBEsol": -8.6}, "core's_part_of_a_in_HSE06_MHz": 2.82, "axial_b_MHz": {"HSE06": -3.88, "DD-PBE0": -3.91, "r²SCAN": -4.15, "PBEsol": -4.11}, "principal_values_in_HSE06_MHz": [-18.2, -6.64, -6.56], "axis_of_b_in_HSE06": "-0.09 0.99 0.14", "quadrupole_coupling_eQVzz/h_MHz": {"HSE06": -1.31, "DD-PBE0": -1.31, "r²SCAN": -1.31, "PBEsol": -1.25}, "η_in_HSE06": 0.31}, {"nucleus": "¹⁷O", "count": 1, "place_Å": "2.38 -3.63 -2.45", "from_the_nearest_atom_with_the_most_spin_Å": 4.55, "neighbours": "3 Zr at 2.03 to 2.16 Å", "spin_on_each_atom": {"HSE06": 0.014, "DD-PBE0": 0.014, "r²SCAN": 0.016, "PBEsol": 0.017}, "spin_in_its_sphere_in_HSE06": {"s": 0.001, "p": 0.011}, "isotropic_a_MHz": {"HSE06": -11.5, "DD-PBE0": -11.5, "r²SCAN": -12.4, "PBEsol": -11.5}, "core's_part_of_a_in_HSE06_MHz": 1.79, "axial_b_MHz": {"HSE06": -2.37, "DD-PBE0": -2.41, "r²SCAN": -2.58, "PBEsol": -2.62}, "principal_values_in_HSE06_MHz": [-16.3, -9.2, -9.16], "axis_of_b_in_HSE06": "-0.50 0.81 0.30", "quadrupole_coupling_eQVzz/h_MHz": {"HSE06": -0.89, "DD-PBE0": -0.85, "r²SCAN": -0.77, "PBEsol": -0.73}, "η_in_HSE06": 0.29}, {"nucleus": "⁹¹Zr", "count": 1, "place_Å": "-1.66 -1.91 0.75", "from_the_nearest_atom_with_the_most_spin_Å": 2.15, "neighbours": "6 O at 2.02 to 2.39 Å and 1 C at 2.15 Å", "spin_on_each_atom": {"HSE06": 0.008, "DD-PBE0": 0.009, "r²SCAN": 0.008, "PBEsol": 0.014}, "spin_in_its_sphere_in_HSE06": {"s": -0.001, "d": 0.003, "f": 0.001}, "isotropic_a_MHz": {"HSE06": 9.93, "DD-PBE0": 9.81, "r²SCAN": 10.9, "PBEsol": 9.28}, "axial_b_MHz": {"HSE06": -1.34, "DD-PBE0": -1.35, "r²SCAN": -1.4, "PBEsol": -1.42}, "principal_values_in_HSE06_MHz": [11.5, 11.0, 7.24], "axis_of_b_in_HSE06": "0.26 0.92 -0.28", "quadrupole_coupling_eQVzz/h_MHz": {"HSE06": -59.7, "DD-PBE0": -59.5, "r²SCAN": -58.7, "PBEsol": -57.9}, "η_in_HSE06": 0.17}, {"nucleus": "¹⁷O", "count": 1, "place_Å": "0.53 -0.64 -3.20", "from_the_nearest_atom_with_the_most_spin_Å": 2.72, "neighbours": "4 Zr at 2.20 to 2.24 Å", "spin_on_each_atom": {"HSE06": 0.013, "DD-PBE0": 0.013, "r²SCAN": 0.013, "PBEsol": 0.014}, "spin_in_its_sphere_in_HSE06": {"s": 0.001, "p": 0.008}, "isotropic_a_MHz": {"HSE06": -4.8, "DD-PBE0": -4.64, "r²SCAN": -5.35, "PBEsol": -3.75}, "core's_part_of_a_in_HSE06_MHz": 1.41, "axial_b_MHz": {"HSE06": -2.24, "DD-PBE0": -2.25, "r²SCAN": -2.37, "PBEsol": -2.29}, "principal_values_in_HSE06_MHz": [-9.29, -2.64, -2.47], "axis_of_b_in_HSE06": "-0.58 0.11 0.81", "quadrupole_coupling_eQVzz/h_MHz": {"HSE06": 0.69, "DD-PBE0": 0.69, "r²SCAN": 0.67, "PBEsol": 0.66}, "η_in_HSE06": 0.59}], "agreement_between_methods": {"about": "Each is against HSE06. The overlap is 1 − Σ|s − s′|/Σ(|s| + |s′|) over all atoms, and is 1 where their spins are the same. The counts and the mean are over the shells above that have a principal value of 5 MHz or more in HSE06, and the mean is of the changes' sizes, in the principal value whose axis lies nearest to that of HSE06's largest. DD-PBE0 has nearly HSE06's share of exact exchange in this host, so their agreement is little test.", "DD-PBE0": {"overlap_of_the_atoms'_spins": 0.99, "shells_with_the_same_sign_of_a": "8 of 8", "same_strongest_shell": true, "mean_change_in_the_largest_principal_value_percent": 2}, "r²SCAN": {"overlap_of_the_atoms'_spins": 0.99, "shells_with_the_same_sign_of_a": "8 of 8", "same_strongest_shell": true, "mean_change_in_the_largest_principal_value_percent": 12}, "PBEsol": {"overlap_of_the_atoms'_spins": 0.94, "shells_with_the_same_sign_of_a": "8 of 8", "same_strongest_shell": true, "mean_change_in_the_largest_principal_value_percent": 10}}, "host_crystal": {"space_group": "P2_1/c", "primitive_cell_Å": ["5.1534 0.0000 -0.0098", "0.0000 5.2249 0.0000", "-0.8617 0.0000 5.2606"], "supercell_matrix": [[-1, -2, -1], [1, -2, 1], [-2, 1, 1]], "nearest_image_Å": 12.5}, "run_times": ["a rough start in PBEsol or PBEsol+U, an HSE06 relaxation, and the couplings in HSE06 and then in the three other methods, in VASP (144 atoms): 18,371 s on 16 vCPUs (AMD EPYC)."]}